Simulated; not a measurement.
{"formula": "PuBr4", "space_group": "C2/m", "property": "Bader charges", "method": {"name": "r²SCAN+rVV10, with Bader's analysis of the density", "program": "our DFT code", "known_error": "In our tests on over 100 crystals, our DFT code's and VASP's mean charges of an element differed by 0.01 e in the median, and by about 0.3 e at most, in perchlorates, where our DFT code's match a calculation with all the electrons."}, "notes": ["Sites are numbered by element in the order of the structure's list, and are given only where an element's atoms differ by 0.05 e or more.", "A Bader charge is not an oxidation state: in a salt it's usually smaller, and in an alloy it also counts how the atoms share the space.", "Our own script averages the atoms' charges, and gives any maximum of the density on a bond between two like atoms of a non-metal or metalloid to those atoms.", "The values leave out spin–orbit coupling.", "The remaining notes are on the crystal's structure and ground state.", "A partly filled 5f shell has several states in r²SCAN, and a calculation can end in one that is up to 0.1 eV per atom above the lowest, with another gap and another ranking of the magnetic orders.", "r²SCAN puts the filled 5f levels of plutonium too high and the empty ones too low, so the real gap may be much wider than r²SCAN's, as it was by 1.5 to 2 eV in our tests of three dioxides.", "With spin–orbit coupling a gap in r²SCAN+rVV10 is usually too narrow, so it needn't be nearer the real one than the gap without.", "r²SCAN+rVV10 can choose the wrong magnetic order, or give one to a crystal that really has none."], "caution": "The crystal's structure or ground state is in some doubt; see the notes after the results.", "structure": {"cell": {"a": 11.152, "b": 8.826, "c": 6.796, "beta": 99.53}, "sites": [["Pu", "4i", 0.2027, 0, 0.4556], ["Br", "4i", 0.0602, 0, 0.7585], ["Br", "4i", 0.341, 0, 0.1748], ["Br", "8j", 0.135, 0.3009, 0.3068]], "relaxed_in": "r²SCAN+rVV10", "starting_structure": "a calculated one, made by putting other elements into a structure from the Materials Project or the Crystallography Open Database and relaxing it with the learned potential PET-OMat"}, "values": {"mean_charges_e": {"Pu": 2.06, "Br": -0.52}, "charges_of_unlike_sites_e": {"Br1": -0.54, "Br2": -0.46, "Br3": -0.53}, "mean_basin_volumes_Å3": {"Pu": 19.1, "Br": 36.3}}, "ground_state": {"method": "r²SCAN+rVV10", "program": "our DFT code", "energy_above_hull_meV_per_atom": 28, "magnetic_order": "ferromagnetic", "kind_of_order_is_decided_in_this_method": false}, "notes_on_the_results": {"notes": ["The remaining notes are on the crystal's structure and ground state.", "The crystal lies 28 meV per atom above another structure of this formula, one built by analogy with a form of ThBr₄, in space group C2/c.", "The ground state's moments on plutonium are the spins alone, without the orbital moments that spin–orbit coupling brings. The real moments on plutonium, and their order, may be quite different, or they may vanish.", "The magnetic order is undecided, since the lowest states are too close to rank with confidence.", "The gap depends on the order: in r²SCAN+rVV10 and on the same k-points, another state, with opposed spins and no net moment, has a gap that is 0.22 eV wider."]}, "run_times": {"this_property": ["Our DFT code, r²SCAN+rVV10 single point with Bader charges (10 atoms, 144 k-points, spin-polarised): 71 s on 16 vCPUs (Intel Xeon)."]}}